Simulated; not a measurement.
{"formula": "Cu2WTe4", "space_group": "I-42m", "property": "Raman spectrum", "method": {"name": "harmonic modes at Γ, from force constants by displacements in r²SCAN+rVV10, and Born charges and Raman tensors by perturbation theory in r²SCAN, with Placzek's formula for a powder's areas at 532 nm and 300 K, off resonance", "program": "The DFT code, with our own scripts for the modes, their symmetries and their areas", "known_error": "In our tests on 40 insulators, half of 110 measured Raman lines were met within 1.4%, and nine in ten within 7%; the line of largest area was the one that is measured strongest in 8 of 10 crystals (whose spectra we took from memory), and no efficiency was set against a measured one."}, "notes": ["Strongest means of largest area. Widths aren't calculated, and a narrow line may stand taller.", "Only a few kinds of bond are examined in naming a mode's motion, so it may also stretch others.", "Polar modes are given at their transverse frequencies, with only the Raman area that is scattered within about 15 cm⁻¹ of those. Their longitudinal and oblique waves scatter at other frequencies, and are left out of the lines, the total and the shares.", "Copper's filled 3d levels lie too high in r²SCAN, which often makes the gap far too narrow, so the electrons' response may be several times too large.", "Stability away from Γ wasn't calculated.", "The values leave out spin–orbit coupling.", "The remaining notes are on the crystal's structure and ground state.", "r²SCAN+rVV10 puts Cu's and Ag's filled d levels too high, so such a compound's gap is typically 0.6 to 1.1 eV too narrow, and can close.", "With spin–orbit coupling a gap in r²SCAN+rVV10 is usually too narrow, so it needn't be nearer the real one than the gap without."], "caution": "Some of these results are doubtful; see the notes after them.", "structure": {"cell": {"a": 5.728, "c": 11.866}, "sites": [["Cu", "4c", 0, 0.5, 0], ["W", "2a", 0, 0, 0], ["Te", "8i", 0.2509, 0.2509, 0.1326]], "relaxed_in": "r²SCAN+rVV10", "starting_structure": "a calculated one from the Alexandria database"}, "values": {"lines_allowed_by_symmetry": 11, "strongest_line_cm-1": 192, "strongest_line_percent_of_area": 49, "strongest_line_efficiency_1e-9_per_cm_per_sr": 28000, "total_efficiency_1e-9_per_cm_per_sr": 56000, "lines": [{"frequency_cm-1": 63, "symmetry": "E", "area_percent_of_strongest": 2, "kinetic_energy_and_motion": "Te 81%, Cu 18%"}, {"frequency_cm-1": 74, "symmetry": "B2", "area_percent_of_strongest": 32, "kinetic_energy_and_motion": "Te 75%, W 23%"}, {"frequency_cm-1": 103, "symmetry": "E", "area_percent_of_strongest": 37, "kinetic_energy_and_motion": "Te 68%, W 21%"}, {"frequency_cm-1": 104, "symmetry": "A1", "area_percent_of_strongest": 18, "kinetic_energy_and_motion": "Te 100%"}, {"frequency_cm-1": 136, "symmetry": "B1", "area_percent_of_strongest": 10, "kinetic_energy_and_motion": "Te 100%"}, {"frequency_cm-1": 154, "symmetry": "E", "area_percent_of_strongest": "<1", "kinetic_energy_and_motion": "Cu 72%; stretches Cu–Te"}, {"frequency_cm-1": 171, "symmetry": "B2", "area_percent_of_strongest": "<1", "kinetic_energy_and_motion": "Cu 71%, W 16%; stretches Cu–Te"}, {"frequency_cm-1": 181, "symmetry": "E", "area_percent_of_strongest": 1, "kinetic_energy_and_motion": "Cu 71%, Te 29%; stretches Cu–Te"}, {"frequency_cm-1": 192, "symmetry": "A1", "area_percent_of_strongest": 100, "kinetic_energy_and_motion": "Te 100%; stretches W–Te"}, {"frequency_cm-1": 239, "symmetry": "E", "area_percent_of_strongest": 1, "kinetic_energy_and_motion": "Te 44%, W 43%; stretches W–Te"}, {"frequency_cm-1": 246, "symmetry": "B2", "area_percent_of_strongest": "<1", "kinetic_energy_and_motion": "Te 49%, W 39%; stretches W–Te"}], "optical_modes_by_where_symmetry_allows_them": {"Raman": "2A1 + B1", "Raman and infrared": "3B2 + 5E", "neither Raman nor infrared": "2A2"}, "mean_electronic_permittivity": 10.55}, "ground_state": {"method": "r²SCAN+rVV10", "program": "dft", "energy_above_hull_meV_per_atom": 34, "magnetic_order": "none"}, "notes_on_the_results": {"notes": ["In the vibration at 192 cm⁻¹, with the largest move of an atom taken as 0.1 Å, the first-order changes of length include +0.04 Å for Cu–Te (2.56 Å long) and +0.10 Å for W–Te (2.57 Å long).", "With a least direct gap of only 0.92 eV in r²SCAN+rVV10, the Raman strengths are rough, and in our test a gap of 1.2 eV gave ZnO the wrong strongest line. They grow fast as a gap narrows, so any error in the gap shows in them, and a laser of 2.33 eV that is near the real gap, or above it, gives other strengths, by resonance.", "The remaining notes are on the crystal's structure and ground state.", "An estimate puts this formula's other structure higher. It rests on a stored DFT result in the DFT code's r²SCAN+rVV10."]}, "run_times": {"this_property": ["r²SCAN+rVV10 finite-difference Γ-point phonons with their ground state (7 atoms, 147 k-points): 94 s on 16 vCPUs (Intel Xeon).", "r²SCAN DFPT permittivity and Born charges with their ground state (7 atoms, 147 k-points, further k-points of its own for the field's response): 31 s on 16 vCPUs (Intel Xeon).", "r²SCAN DFPT Raman tensors and χ⁽²⁾ with their ground state (7 atoms, 4×4×4 k-mesh, 9×9×9 k-mesh for the density and further k-points of its own for the field's response): 5.2 min on 16 vCPUs (Intel Xeon).", "Together these used 1.9 vCPU-hours."]}}